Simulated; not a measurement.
{"formula": "Sc4MgIr5", "space_group": "P4/mmm", "property": "relaxed structure and formation energy", "method": {"name": "r²SCAN", "program": "our DFT code", "known_error": "On alloys and other crystals with few anions or none in our tests, it missed measured formation enthalpies by 0.05 eV per atom and volumes by 1.5% on average. Its competing phases and elements may have used one too. Put on one zero, their energies agreed within 0.13 meV per atom in nine of ten, but about one magnetic run in fifty ended in another state."}, "notes": ["A learned potential took the relaxation's first steps, and DFT finished it. No distortion of lower symmetry was looked for, except any that an order of spins or orbitals brings, so the crystal may be unstable against one.", "The values with spin–orbit coupling rest on a further run, with no atom moved. All the others leave it out. In our tests on six compounds, our DFT code and VASP differed by 0.01 eV per atom on average in the coupling's effect on the formation energy.", "The hull is built from a list of measured and predicted phases of these elements, in the same method. Most of those were relaxed by a learned potential and then loosely by DFT, which in a few left the potential's cell as it was.", "In our tests the cohesive energies of 22 transition metals missed by 0.4 eV per atom on average, and a compound carries its elements' errors in proportion.", "The states at the Fermi level are averaged over about 0.1 eV.", "A label such as Sc1 counts that element's sites, in the structure's order.", "The formation energy is relative to hcp Sc (ferromagnetic in r²SCAN, unlike the real metal; the moments lower that metal by about 40 meV per Sc atom), hcp Mg and fcc Ir.", "Our list of phases has no other structure of this formula, so none was compared."], "structure": {"cell": {"a": 3.192, "c": 15.869}, "sites": [["Sc", "2g", 0, 0, 0.193], ["Sc", "2g", 0, 0, 0.3977], ["Mg", "1a", 0, 0, 0], ["Ir", "1d", 0.5, 0.5, 0.5], ["Ir", "2h", 0.5, 0.5, 0.0961], ["Ir", "2h", 0.5, 0.5, 0.2975]], "relaxed_in": "r²SCAN", "before_relaxation": {"source": "a calculated one from the Open Quantum Materials Database", "space_group": "P4/mmm", "cell": {"a": 3.205, "c": 15.925}, "sites": [["Sc", "2g", 0, 0, 0.193], ["Sc", "2g", 0, 0, 0.3977], ["Mg", "1a", 0, 0, 0], ["Ir", "1d", 0.5, 0.5, 0.5], ["Ir", "2h", 0.5, 0.5, 0.0965], ["Ir", "2h", 0.5, 0.5, 0.2976]]}}, "values": {"formation_energy_eV_per_atom": -0.994, "energy_above_hull_meV_per_atom": 4, "cohesive_energy_eV_per_atom": 6.34, "band_gap_eV": 0.0, "states_at_fermi_level_per_eV_per_atom": 0.22, "unenhanced_sommerfeld_coefficient_mJ_per_K2_per_mol_of_atoms": 0.52, "density_g_per_cm3": 11.96, "volume_Å3_per_atom": 16.17, "magnetic_order": "none", "formation_energy_with_spin_orbit_eV_per_atom": -0.973, "band_gap_with_spin_orbit_eV": 0.0, "states_at_fermi_level_with_spin_orbit_per_eV_per_atom": 0.22, "dimensions_of_bonding": 3, "is_polar": false, "nearest_neighbours_Å": {"Mg–Ir": 2.72, "Sc–Ir": 2.73}, "neighbours": {"Sc1": "8 Ir (4 at 2.73 and 4 at 2.80 Å), 1 Mg at 3.06 Å and 5 Sc (4 at 3.19 and 1 at 3.25 Å)", "Sc2": "8 Ir (4 at 2.76 and 4 at 2.78 Å) and 6 Sc (4 at 3.19 and 2 at 3.25 Å)", "Mg": "8 Ir at 2.72 Å, 2 Sc at 3.06 Å and 4 Mg at 3.19 Å", "Ir1": "8 Sc at 2.78 Å and 6 Ir (4 at 3.19 and 2 at 3.21 Å)", "Ir2": "4 Mg at 2.72 Å, 4 Sc at 2.73 Å and 6 Ir (1 at 3.05, 4 at 3.19 and 1 at 3.20 Å)", "Ir3": "8 Sc (4 at 2.76 and 4 at 2.80 Å) and 6 Ir (4 at 3.19, 1 at 3.20 and 1 at 3.21 Å)"}, "lowest_mixture_of_other_formulas": [{"formula": "Sc5MgIr6", "space_group": "Immm", "share_of_atoms": 0.6, "formation_energy_eV_per_atom": -1.022, "structure_is_from": "Alexandria"}, {"formula": "Sc3MgIr4", "space_group": "R-3m", "share_of_atoms": 0.4, "formation_energy_eV_per_atom": -0.961, "structure_is_from": "Alexandria"}], "energy_above_that_mixture_meV_per_atom": 4}, "notes_on_the_results": {"notes": ["The relaxed crystal is itself among the listed phases, one from OQMD.", "No lower state came from starting with parallel spins."]}, "run_times": {"relaxation_and_ground_state": ["The learned potential PET-MAD, first guess at the structure, which DFT may not use (10 atoms): 11 s on 4 vCPUs (Intel Xeon).", "Our DFT code, r²SCAN single point, 5 runs (10 atoms): from 11 s (256 k-points, light settings) to 22 s (512 k-points) on 4 vCPUs (AMD EPYC), summing to 86 s.", "Our DFT code, r²SCAN relaxation, 2 runs (10 atoms, 4 steps): 9 s (256 k-points) and 13 s (512 k-points) on 16 vCPUs (AMD EPYC).", "Our DFT code, r²SCAN single point with band energies (10 atoms, 288 k-points, bands at 162 k-points): 10 s on 16 vCPUs (AMD EPYC).", "Our DFT code, r²SCAN single point with density of states (10 atoms, 162 k-points, 1,296-point k-mesh for the density of states): 20 s on 4 vCPUs (AMD EPYC).", "Our DFT code, r²SCAN+SOC single point with density of states (10 atoms, 162 k-points, 1,296-point k-mesh for the density of states): 24 s on 16 vCPUs (AMD EPYC).", "Together these used 23 vCPU-minutes."]}}